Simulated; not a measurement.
{"material": "Fm-3m TaC(100) on Cmcm Pd₃S(110)", "family": "joints between two conductors", "design": {"substrate": "Pd3S", "film": "TaC", "fit": 1}, "method": "One abrupt interface between two stoichiometric slabs in vacuum, at 0 K, with the film strained to the substrate. Indices are on the axes of each space group's standard setting. Each crystal was relaxed beforehand in r²SCAN+rVV10 in VASP. The learned potential PET-MAD ranked its faces and endings, and with D3 chose the arrangement, and but for magnetic metals and some other magnets set the film's thinning and inner displacements and each slab's far face, which DFT holds as they are. r²SCAN+rVV10 in our DFT code (PAW, 480 eV, dipole correction) relaxed up to 6 Å on each side of the interface, and the same atoms of each slab alone, for up to three pairs of endings. The values are those of the pair with the highest work of separation less the cost of its two cuts, which is the potential's less what the bare slabs gain in DFT.", "check_against_measurements": {"summary": "The works were compared with published values for 30 pairs. The 6 pairs of solid elements, whose values rest on estimated surface energies, were 0.27 J/m² off (root mean square), but the 24 of a metal on a carbide, nitride or boride, mostly measured as liquid drops and then raised by 28% (the median by which the solid metals' calculated surface energies exceed their liquids' measured surface tensions), were 1.3 J/m² too high on average, and their differences hardly beat predicting none (1.15 against 1.26 J/m²). The work functions of 41 faces, nearly all of elements, were 0.31 eV off, and 0.11 eV too low on average. Works between other compounds, and the distance, are unchecked. About a fifth of the library was added after this comparison: most of its magnets, ordered alloys and semimetals, every crystal of over 24 atoms, and those with Pr, Nd or a noble gas.", "properties": {"work of separation": {"bar": "missed, with an error in a change of 1.18 J/m², against a bar of 0.45 and 1.44 for predicting no change", "least_change_taken_as_resolved": "1.45 J/m²"}, "contact potential": {"bar": "missed, with an error in a change of 0.41 eV, against a bar of 0.30 and 0.82 for predicting no change", "least_change_taken_as_resolved": "0.45 eV"}}}, "warnings": ["Nothing tests how far the two crystals would react in time, or whether this interface could be grown. Other faces, endings or oxygen contents can give very different values."], "substrate": {"formula": "Pd3S", "space_group": "Cmcm", "lattice_lengths_A": [7.367, 5.358, 6.299], "face": "(110)", "cells_in_the_ending": 1, "outer_planes_before_relaxing": "Pd, Pd at 0.3 Å, S at 1.0 Å, Pd at 1.7 Å", "on_the_relaxed_bare_face": "each element's outermost atom lies at a depth of 0.0 Å for Pd and 0.2 Å for S", "bare_work_function_eV": 4.98}, "film": {"formula": "TaC", "space_group": "Fm-3m", "lattice_lengths_A": [4.455, 4.455, 4.455], "face": "(100)", "cells_in_the_ending": 1, "outer_planes_before_relaxing": "TaC, TaC at 2.2 Å", "on_the_relaxed_bare_face": "each element's outermost atom lies at a depth of 0.0 Å for C and 0.2 Å for Ta", "note": "The lattice lengths are the unstrained crystal's, and the bare levels the strained film's.", "bare_work_function_eV": 3.64}, "fit": "6 cells of TaC(100) on 2 of Pd₃S(110), with [011] along [001], in 57.4 Å² and 120 atoms; the film is strained by +0.0% and −3.6% in the plane and +0.6% along its normal", "values": {"work_of_separation_J_per_m2": 2.5, "shortest_distance_across_A": 2.02, "contact_potential_eV": -1.34}, "standard_errors": {}, "definitions": {"work_of_separation_J_per_m2": "The energy to part the interface into two relaxed slabs, with the film still strained.", "shortest_distance_across_A": "The shortest distance between an atom of the substrate and one of the film.", "contact_potential_eV": "The film's work function less the substrate's, on the bare faces that join."}, "search": ["the learned potential PET-MAD, with D3's dispersion, relaxed 30 placings of 3 pairs of endings, and has a work of separation of 2.32 J/m² for this one", "Pd₃S ends, before relaxing and in one cell of its face, in Pd, Pd at 0.3 Å, S at 1.0 Å, Pd at 1.7 Å", "TaC ends, before relaxing and in one cell of its face, in TaC, TaC at 2.2 Å"], "other_endings": ["in the same DFT with Pd₃S ending in Pd, S at 0.6 Å, Pd at 1.3 Å, Pd₂ at 2.0 Å, which ranks 0.50 J/m² behind: contact potential −1.25 eV and work of separation 1.91 J/m², with a bare work function of 4.89 eV for Pd₃S and C–Pd nearest across (its joined cell's furthest atom, of Pd, moved 1.98 Å; less sure, for a rearranged joined cell and the start of a reaction or of mixing)", "in the same DFT with Pd₃S ending in S, Pd at 0.7 Å, Pd₂ at 1.3 Å, Pd at 2.0 Å, which ranks 0.93 J/m² behind: contact potential −1.86 eV and work of separation 1.60 J/m², with a bare work function of 5.50 eV for Pd₃S and C–Pd nearest across (its joined cell's furthest atom, of Pd, moved 0.45 Å)"], "bonding": "shortest distance across 2.02 Å (C–Pd, the film's atom first); contacts within 1.17 times their covalent radii and 0.7 Å of both atoms' shortest: C–Pd 7.0 per nm² at 2.02–2.28 Å, Ta–Pd 10.5 per nm² at 2.68–2.89 Å", "structure": {"cell_A": [[0.0, 6.299, 0.0], [-9.109, 0.0, 0.0], [0.0, 0.0, 40.32]], "symbols": "S Pd Pd Pd Pd S Pd Pd S Pd Pd Pd Pd S Pd Pd S Pd Pd Pd Pd S Pd Pd S Pd Pd Pd Pd S Pd Pd S Pd Pd Pd Pd S Pd Pd S Pd Pd Pd Pd S Pd Pd Ta C Ta C Ta C Ta C Ta C Ta C Ta C Ta C Ta C Ta C Ta C Ta C Ta C Ta C Ta C Ta C Ta C Ta C Ta C Ta C Ta C Ta C Ta C Ta C Ta C Ta C Ta C Ta C Ta C Ta C Ta C Ta C Ta C Ta C Ta C Ta C", "substrate_atoms": 48, "positions_from_the_learned_potential_A": [[-1.41, 1.58, 7.43], [-2.53, 4.72, 8.18], [-0.29, 0.02, 8.72], [-0.29, 3.12, 8.73], [-2.64, 1.57, 9.34], [-3.91, 4.72, 10.03], [-1.67, 4.73, 10.75], [-0.42, 1.57, 11.08], [-2.74, 1.58, 11.69], [-3.99, 4.72, 12.38], [-1.75, 0.0, 13.05], [-1.75, 3.15, 13.05], [-4.06, 1.57, 13.71], [-0.74, 4.73, 14.37], [-3.08, 4.73, 15.02], [-1.84, 1.53, 15.38], [-4.21, 1.6, 16.03], [-0.84, 4.83, 16.69], [-3.25, 0.01, 17.35], [-3.07, 3.11, 17.35], [-0.89, 1.42, 18.1], [-2.11, 4.77, 18.61], [-4.45, 4.62, 19.4], [-3.32, 1.56, 19.63], [-5.96, 1.58, 7.43], [-7.09, 4.72, 8.18], [-4.85, 0.02, 8.72], [-4.85, 3.12, 8.73], [-7.19, 1.57, 9.34], [-8.46, 4.72, 10.03], [-6.22, 4.73, 10.75], [-4.97, 1.57, 11.08], [-7.29, 1.58, 11.69], [-8.55, 4.72, 12.38], [-6.3, 0.0, 13.05], [-6.3, 3.15, 13.05], [-8.61, 1.57, 13.71], [-5.3, 4.73, 14.38], [-7.63, 4.7, 15.01], [-6.41, 1.63, 15.36], [-8.76, 1.57, 16.06], [-5.39, 4.6, 16.7], [-7.63, 0.02, 17.32], [-7.8, 3.15, 17.39], [-5.48, 1.71, 18.02], [-6.69, 4.71, 18.66], [-8.97, 4.83, 19.44], [-7.65, 1.54, 19.62], [-6.56, 4.68, 32.66], [-5.04, 3.1, 32.89], [-8.08, 3.1, 30.51], [-6.56, 4.68, 30.59], [-6.56, 4.68, 28.33], [-8.08, 6.25, 28.33], [-8.08, 3.1, 26.08], [-6.56, 4.68, 26.14], [-6.56, 4.68, 23.94], [-8.08, 3.1, 23.85], [-8.08, 3.13, 21.74], [-6.57, 4.68, 21.69], [-3.52, 4.68, 32.66], [-2.0, 3.1, 32.89], [-5.04, 3.1, 30.51], [-3.53, 4.68, 30.59], [-3.53, 4.68, 28.33], [-5.04, 6.25, 28.33], [-5.04, 3.11, 26.07], [-3.52, 4.68, 26.1], [-3.54, 4.68, 23.88], [-5.05, 3.1, 23.81], [-5.06, 3.11, 21.7], [-3.51, 4.68, 21.49], [-0.49, 4.68, 32.66], [-8.08, 3.1, 32.89], [-2.01, 3.1, 30.51], [-0.49, 4.68, 30.59], [-0.49, 4.68, 28.33], [-2.01, 6.25, 28.33], [-2.01, 3.1, 26.06], [-0.49, 4.68, 26.12], [-0.48, 4.68, 23.93], [-2.01, 3.11, 23.81], [-1.98, 3.11, 21.71], [-0.48, 4.68, 21.55], [-6.56, 1.53, 32.66], [-5.04, 6.25, 32.89], [-8.08, 6.25, 30.51], [-6.56, 1.53, 30.59], [-6.56, 1.53, 28.33], [-8.08, 3.1, 28.33], [-8.08, 6.25, 26.08], [-6.56, 1.53, 26.1], [-6.58, 1.53, 23.9], [-8.08, 6.25, 23.86], [-8.07, 6.24, 21.75], [-6.54, 1.53, 21.49], [-3.52, 1.53, 32.66], [-2.0, 6.25, 32.89], [-5.04, 6.25, 30.51], [-3.53, 1.53, 30.59], [-3.53, 1.53, 28.33], [-5.04, 3.1, 28.33], [-5.04, 6.25, 26.07], [-3.53, 1.53, 26.1], [-3.52, 1.53, 23.87], [-5.05, 6.26, 23.82], [-5.06, 6.24, 21.71], [-3.53, 1.52, 21.65], [-0.49, 1.53, 32.66], [-8.08, 6.25, 32.89], [-2.01, 6.25, 30.51], [-0.49, 1.53, 30.59], [-0.49, 1.53, 28.33], [-2.01, 3.1, 28.33], [-2.01, 6.26, 26.06], [-0.49, 1.53, 26.11], [-0.49, 1.53, 23.91], [-2.01, 6.25, 23.81], [-1.97, 6.25, 21.7], [-0.49, 1.53, 21.52]], "relaxed_positions_A": [[-1.41, 1.58, 7.43], [-2.53, 4.72, 8.18], [-0.29, 0.02, 8.72], [-0.29, 3.12, 8.73], [-2.64, 1.57, 9.34], [-3.91, 4.72, 10.03], [-1.67, 4.73, 10.75], [-0.42, 1.57, 11.08], [-2.74, 1.58, 11.69], [-3.99, 4.72, 12.38], [-1.75, 0.0, 13.05], [-1.75, 3.15, 13.05], [-4.06, 1.57, 13.71], [-0.74, 4.72, 14.39], [-3.05, 4.73, 15.02], [-1.82, 1.55, 15.4], [-4.13, 1.59, 16.03], [-0.79, 4.8, 16.74], [-3.18, -0.01, 17.37], [-3.06, 3.15, 17.37], [-0.86, 1.47, 18.12], [-2.08, 4.76, 18.66], [-4.42, 4.67, 19.44], [-3.34, 1.56, 19.64], [-5.96, 1.58, 7.43], [-7.09, 4.72, 8.18], [-4.85, 0.02, 8.72], [-4.85, 3.12, 8.73], [-7.19, 1.57, 9.34], [-8.46, 4.72, 10.03], [-6.22, 4.73, 10.75], [-4.97, 1.57, 11.08], [-7.29, 1.58, 11.69], [-8.55, 4.72, 12.38], [-6.3, 0.0, 13.05], [-6.3, 3.15, 13.05], [-8.61, 1.57, 13.71], [-5.29, 4.72, 14.39], [-7.59, 4.71, 15.02], [-6.4, 1.6, 15.37], [-8.7, 1.57, 16.05], [-5.33, 4.65, 16.74], [-7.65, -0.01, 17.34], [-7.75, 3.17, 17.38], [-5.45, 1.69, 17.96], [-6.65, 4.71, 18.66], [-8.94, 4.73, 19.46], [-7.57, 1.54, 19.61], [-6.55, 4.68, 32.66], [-5.03, 3.11, 32.9], [-8.08, 3.1, 30.51], [-6.56, 4.68, 30.59], [-6.56, 4.68, 28.33], [-8.07, 6.25, 28.33], [-8.08, 3.11, 26.06], [-6.55, 4.68, 26.13], [-6.55, 4.68, 23.91], [-8.08, 3.1, 23.83], [-8.07, 3.13, 21.71], [-6.56, 4.68, 21.69], [-3.52, 4.68, 32.66], [-2.0, 3.11, 32.9], [-5.04, 3.1, 30.51], [-3.52, 4.68, 30.59], [-3.52, 4.68, 28.33], [-5.04, 6.25, 28.33], [-5.04, 3.11, 26.06], [-3.52, 4.68, 26.11], [-3.52, 4.68, 23.88], [-5.04, 3.1, 23.81], [-5.05, 3.1, 21.68], [-3.52, 4.68, 21.53], [-0.48, 4.68, 32.66], [-8.07, 3.11, 32.9], [-2.0, 3.1, 30.51], [-0.48, 4.68, 30.59], [-0.48, 4.68, 28.33], [-2.0, 6.25, 28.33], [-2.0, 3.1, 26.05], [-0.48, 4.68, 26.11], [-0.49, 4.68, 23.92], [-2.0, 3.1, 23.81], [-1.98, 3.11, 21.7], [-0.48, 4.68, 21.56], [-6.55, 1.53, 32.66], [-5.03, 6.26, 32.9], [-8.08, 6.25, 30.51], [-6.56, 1.53, 30.59], [-6.56, 1.53, 28.33], [-8.07, 3.1, 28.33], [-8.07, 6.25, 26.06], [-6.56, 1.53, 26.11], [-6.56, 1.53, 23.91], [-8.08, 6.26, 23.84], [-8.07, 6.23, 21.72], [-6.54, 1.53, 21.51], [-3.52, 1.53, 32.66], [-2.0, 6.26, 32.9], [-5.04, 6.25, 30.51], [-3.52, 1.53, 30.59], [-3.52, 1.53, 28.33], [-5.04, 3.1, 28.33], [-5.04, 6.25, 26.06], [-3.52, 1.53, 26.1], [-3.52, 1.53, 23.86], [-5.04, 6.25, 23.81], [-5.05, 6.25, 21.68], [-3.52, 1.53, 21.65], [-0.48, 1.53, 32.66], [-8.07, 6.26, 32.9], [-2.0, 6.25, 30.51], [-0.48, 1.53, 30.59], [-0.48, 1.53, 28.33], [-2.0, 3.1, 28.33], [-2.0, 6.25, 26.05], [-0.49, 1.53, 26.12], [-0.48, 1.53, 23.88], [-2.0, 6.26, 23.81], [-1.98, 6.25, 21.69], [-0.49, 1.53, 21.57]], "largest_force_eV_per_A": 0.048}, "run_times": ["structure search with the learned potential PET-MAD and D3 (120 atoms): 340 s on 16 vCPUs (AMD EPYC).", "r²SCAN+rVV10 relaxation of a slab in our DFT code, 8 runs (48 to 120 atoms): 73 to 1,731 s each on 16 vCPUs (AMD EPYC, Intel Xeon).", "r²SCAN+rVV10 single point of a slab in our DFT code, 7 runs (48 to 120 atoms): 64 to 407 s each on 16 vCPUs (Intel Xeon)."]}